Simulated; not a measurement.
{"formula": "Mg2Ga3Al3", "space_group": "Pmmm", "property": "plasma frequency and Fermi velocity", "method": {"name": "r²SCAN", "program": "The DFT code and BoltzTraP2 26.3.1", "known_error": "In our tests on 28 metals, its plasma frequencies missed the measured ones by 13% in the median and were mostly too high, most of all in the magnets Fe and FeSn, at 1.7 and 2.6 times the measured."}, "notes": ["BoltzTraP2 interpolated the bands from 4624 irreducible k-points. The sums over the Fermi surface are at 300 K, without spin–orbit coupling. The plasma frequency is Drude's, unscreened. All electrons are taken to have one mean free path λ, which isn't calculated. Correlations that make electrons heavier are left out."], "values": {"plasma_frequency_eV": 9.38, "rms_fermi_velocity_1e5_m_per_s": 13.2, "resistivity_times_mean_free_path_1e-16_ohm_m2": 7.68, "lowest_plasma_frequency_eV": 9.3, "highest_plasma_frequency_eV": 9.51, "resistivity_times_mean_free_path_along_best_axis_1e-16_ohm_m2": 7.6, "resistivity_times_mean_free_path_along_worst_axis_1e-16_ohm_m2": 7.71}, "structure": {"cell": {"a": 4.014, "b": 4.102, "c": 8.435}, "sites": [["Mg", "2q", 0, 0, 0.2465], ["Ga", "1b", 0.5, 0, 0], ["Ga", "2t", 0.5, 0.5, 0.2581], ["Al", "1d", 0.5, 0, 0.5], ["Al", "1e", 0, 0.5, 0], ["Al", "1g", 0, 0.5, 0.5]], "relaxed_in": "r²SCAN", "starting_structure": "a calculated one from the Alexandria database"}, "ground_state": {"method": "r²SCAN", "program": "dft", "energy_above_hull_meV_per_atom": 85, "magnetic_order": "none"}, "notes_on_the_results": {"notes": ["The plasma frequency is 9.51 eV along c, 9.33 along a and 9.30 along b, with a root mean square of 9.38. On their own k-mesh, these sums have 0.33 states per eV and atom at the Fermi level.", "The resistivity times λ is 7.60 × 10⁻¹⁶ Ω m² along c, 7.71 along b and 7.71 along a, with a harmonic mean of 7.68."]}, "run_times": {"this_property": ["r²SCAN single point with band energies (8 atoms, 320 k-points, bands at 107 k-points): 11 s on 4 vCPUs (AMD EPYC).", "r²SCAN single point with band energies, 9 runs (8 atoms, 320 k-points): from 5 s (bands at 320 k-points) to 23 s (bands at 2,312 k-points) on 16 vCPUs (AMD EPYC), summing to 1.9 min.", "BoltzTraP2, band interpolation and Boltzmann transport, 4 runs (8 atoms): from 22 s (8 bands, 107 irreducible k-points) to 43 s (8 bands, 1,656 irreducible k-points) on 4 vCPUs (Intel Xeon), summing to 2.0 min.", "BoltzTraP2, band interpolation and Boltzmann transport (8 atoms, 8 bands, 4,624 irreducible k-points): 83 s on 32 vCPUs (AMD EPYC).", "Together these used 83 vCPU-minutes."]}}